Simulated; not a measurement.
{"formula": "SmScO3", "space_group": "Pnma", "property": "the electronic and static permittivities, Born charges and optical vibrations at Γ", "method": {"name": "the dielectric response, starting from the crystal as relaxed in r²SCAN+rVV10", "program": "our DFT code", "run_in": "r²SCAN+rVV10", "as_run": ["Our DFT code calculated the response to a field by perturbation theory in r²SCAN, and the vibrations at Γ from displacements in r²SCAN+rVV10, for the relaxed crystal."], "by_quantity": ["birefringence: r²SCAN, of the electrons alone, at long wavelengths; in size", "electronic permittivity: r²SCAN", "refractive index: r²SCAN, of the electrons alone, at long wavelengths"], "in_general": "Perturbation theory gives the electronic permittivity and, except in most magnets, the Born charges. Where it can't take the ground state's functional, another stands in. Harmonic vibrations give the ions' part. Against measurements, r²SCAN's electronic permittivity was typically 5% off (HSE06's 2%), at worst 31% high or 66% low, and the top frequency 3%. Across 120 crystals, r²SCAN's static permittivity was typically 4% off below 20, and 21% above. Our DFT code gives the electrons' response and force constants. A repeat uses VASP. Our own scripts take slopes where runs give only forces or Berry phases, impose symmetry and sum rules, find the modes, and apply Gonze and Lee's formulas.", "caveats": ["Our PAW files hold the 4f electrons of Sm in the core, as those of a trivalent ion, so its 4f moments and levels are left out unless a method treats that shell by name."]}, "notes": ["Our DFT code calculated the response to a field by perturbation theory in r²SCAN, and the vibrations at Γ from displacements in r²SCAN+rVV10, for the relaxed crystal."], "values": {"electronic_permittivity": "4.47 (in r²SCAN)", "static_permittivity": 22.9, "refractive_index": "2.115 (in r²SCAN)", "birefringence": "0.057 (in r²SCAN)", "lowest_optical_vibration_at_Γ_in_cm⁻¹": 89, "highest_vibration_at_Γ_without_the_longitudinal_shift_in_cm⁻¹": 676, "highest_vibration_at_Γ_with_the_longitudinal_shift_in_cm⁻¹": 684}, "structure": {"cell": {"a": 5.761, "b": 7.937, "c": 5.499}, "sites": [["Sm", "4c", 0.0605, 0.25, 0.4828], ["Sc", "4a", 0, 0, 0], ["O", "4c", 0.4547, 0.25, 0.6163], ["O", "8d", 0.1969, 0.5608, 0.6947]], "relaxed_in": "r²SCAN+rVV10", "starting_structure": "a measured one from the Crystallography Open Database"}, "notes_on_the_results": {"notes": ["Electronic permittivity ε∞, with the ions held: 4.53 along a, 4.33 along b and 4.57 along c, with a mean of 4.47. Well below the gap and above the vibrations, the mean gives a refractive index of 2.115, and the birefringence is 0.057.", "Born charges in e, as means over directions: Sm +3.91 (principal values +3.58, +3.89 and +4.27), Sc +3.99, O1 −2.65 (principal values −3.08, −2.91 and −1.98), O2 −2.62 (principal values −3.27, −2.47 and −2.13).", "Static permittivity, with the ions free and the cell held: 20.7 along a, 24.0 along b and 24.2 along c, with a mean of 22.9. Of the 18.5 that the ions add to the mean, 3.71 comes from the vibration at 144 cm⁻¹ (kinetic energy 67% O, 21% Sm and 12% Sc), 3.33 from that at 173 cm⁻¹ (55% O, 29% Sm and 16% Sc) and 1.67 from that at 203 cm⁻¹ (40% O, 34% Sm and 26% Sc). The lowest vibration that adds 0.1 or more is at 104 cm⁻¹ (82% Sm and 13% Sc), and adds 0.22. The polar vibrations' mean frequency, weighted by what each adds and taken over inverse squares, is 203 cm⁻¹.", "Optical vibrations at Γ, without the longitudinal shift, run from 89 to 676 cm⁻¹, and number 57. The lowest one's kinetic energy is 78% Sm and 16% O, and the highest one's 100% O. With the field that a long polar wave brings, the highest frequency in any direction is 684 cm⁻¹, and that vibration's kinetic energy is 76% O and 20% Sc."]}, "run_times": {"this_calculation": ["Our DFT code, r²SCAN+rVV10 finite-difference Γ-point phonons with their ground state (20 atoms, 36 k-points): 4.9 min on 16 vCPUs (AMD EPYC).", "Our DFT code, r²SCAN DFPT permittivity and Born charges with their ground state (20 atoms, 36 k-points, 144-point k-mesh for the field's response in a reduced basis): 77 s on 16 vCPUs (AMD EPYC).", "Together these used 99 vCPU-minutes."]}}